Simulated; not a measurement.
{"formula": "LaGeSb", "space_group": "Cmcm", "property": "electric field gradients and quadrupole couplings", "method": {"name": "r²SCAN+rVV10", "program": "dft", "known_error": "In our tests on 74 crystals, 83 quadrupole couplings of various elements lay typically 10% from the measured ones, and within 25% four times in five, though small ones can be far off."}, "notes": ["The gradients are for atoms at rest. Vzz is the tensor's principal value of largest size. A coupling is the size of eQVzz/h, for the isotope's tabulated quadrupole moment Q (Stone, IAEA, INDC(NDS)-0833, 2021).", "Spin–orbit coupling is left out, which can move the gradients at and beside Sb. In our tests it moved some heavy elements' by next to nothing, and Bi's in Bi₂Se₃ by over half."], "caution": "Some of these results are doubtful; see the notes after them.", "structure": {"cell": {"a": 4.423, "b": 17.733, "c": 4.132}, "sites": [["La", "4c", 0, 0.1018, 0.25], ["Ge", "4c", 0, 0.4564, 0.25], ["Sb", "4c", 0, 0.748, 0.25]], "relaxed_in": "r²SCAN+rVV10", "starting_structure": "a calculated one, made by putting other elements into a structure from the Materials Project or the Crystallography Open Database and relaxing it with the learned potential PET-OMat"}, "values": {"sites": {"La": {"Vzz_1e21_V_per_m2": -3.86, "asymmetry": 0.51, "isotope": "139La", "quadrupole_coupling_size_MHz": 19.2, "highest_NQR_line_MHz": 4.01}, "Ge": {"Vzz_1e21_V_per_m2": -9.98, "asymmetry": 0.18, "isotope": "73Ge", "quadrupole_coupling_size_MHz": 47.3, "highest_NQR_line_MHz": 7.86}, "Sb": {"Vzz_1e21_V_per_m2": -40.0, "asymmetry": 0.15, "Vzz_axis": "along b", "isotope": "121Sb", "quadrupole_coupling_size_MHz": 525, "highest_NQR_line_MHz": 157}}}, "ground_state": {"method": "r²SCAN+rVV10", "program": "dft", "energy_above_hull_meV_per_atom": 66, "magnetic_order": "none"}, "notes_on_the_results": {"notes": ["By Löwdin's projections, Sb's p orbital along the axis of Vzz holds 1.38 electrons, and the two across it 0.99 each on average. These counts move charge from anions to cations, so they compare only between sites with like neighbours, and to about 0.03 electron. In our tests such counts followed large changes of a gradient, but not always those of about 10%.", "At La and Ge, a coarser mesh of k-points may change the gradient by up to a quarter, or by 0.04 × 10²¹ V/m² where it is small."]}, "run_times": {"this_property": ["r²SCAN+rVV10 single point with electric field gradients, 2 runs (6 atoms): 11 s (1,152 k-points) and 18 s (2,500 k-points) on 16 vCPUs (AMD EPYC).", "r²SCAN+rVV10 single point (6 atoms, 512 k-points): 21 s on 4 vCPUs (AMD EPYC).", "Together these used 9.1 vCPU-minutes."]}}